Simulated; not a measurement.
{"formula": "CoRh5Ir4", "space_group": "P4/mmm", "property": "Bader charges", "method": {"name": "r²SCAN, with Bader's analysis of the density", "program": "our DFT code", "known_error": "In our tests on over 100 crystals, our DFT code's and VASP's mean charges of an element differed by 0.01 e in the median, and by about 0.3 e at most, in perchlorates, where our DFT code's match a calculation with all the electrons."}, "notes": ["Sites are numbered by element in the order of the structure's list, and are given only where an element's atoms differ by 0.05 e or more.", "A Bader charge is not an oxidation state: in a salt it's usually smaller, and in an alloy it also counts how the atoms share the space.", "Our own script averages the atoms' charges, and gives any maximum of the density on a bond between two like atoms of a non-metal or metalloid to those atoms.", "Electrons between the atoms, as in an electride, count as an atom's unless the density has a maximum there.", "The values leave out spin–orbit coupling.", "The remaining notes are on the crystal's structure and ground state.", "r²SCAN puts the magnetic metals Cr, Fe and Co too low in energy beside many of their compounds, so one that has been made can seem unstable, most of all where that element is among its competing phases.", "r²SCAN can give a metal moments that are too large, or that the real one lacks, and can choose the wrong order."], "structure": {"cell": {"a": 2.695, "c": 18.845}, "sites": [["Co", "1a", 0, 0, 0], ["Rh", "1d", 0.5, 0.5, 0.5], ["Rh", "2h", 0.5, 0.5, 0.0932], ["Rh", "2h", 0.5, 0.5, 0.2962], ["Ir", "2g", 0, 0, 0.1948], ["Ir", "2g", 0, 0, 0.3983]], "relaxed_in": "r²SCAN", "starting_structure": "a calculated one from the Alexandria database"}, "values": {"mean_charges_e": {"Co": 0.37, "Rh": 0.01, "Ir": -0.11}, "charges_of_unlike_sites_e": {"Rh1": 0.11, "Rh2": -0.14, "Rh3": 0.12}, "mean_basin_volumes_Å3": {"Co": 10.5, "Rh": 13.4, "Ir": 14.9}}, "ground_state": {"method": "r²SCAN", "program": "our DFT code", "energy_above_hull_meV_per_atom": 30, "magnetic_order": "antiferromagnetic"}, "run_times": {"this_property": ["Our DFT code, r²SCAN single point with Bader charges (20 atoms, 338 k-points, spin-polarised): 76 s on 16 vCPUs (AMD EPYC)."]}}